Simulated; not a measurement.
{"formula": "BaPd2As2", "space_group": "I4/mmm", "property": "relaxed structure and ground state", "method": {"name": "revPBE", "program": "dft", "in_general": "The crystal is relaxed with density functional theory in a plane-wave PAW code, using revPBE, a GGA functional, with spin. DFT starts from a learned potential's guess (PET-MAD or PET-OMat) where that lies near the starting structure, and from the starting structure too where the guess goes far. A few collinear magnetic orders are tried wherever a moment survives, and the relaxation keeps the starting symmetry unless such an order lowers it. All this is at 0 K, for perfectly ordered crystals, without zero-point energy, spin–orbit coupling, a Hubbard U or long-range dispersion forces."}, "values": {"volume_Å3_per_atom": 22.22, "density_g_per_cm3": 7.47, "formation_energy_eV_per_atom": -0.718, "band_gap_eV": 0.0, "magnetic_order": "none"}, "structure": {"cell": {"a": 4.564, "c": 10.666}, "sites": [["Ba", "2a", 0, 0, 0], ["Pd", "4d", 0, 0.5, 0.25], ["As", "4e", 0, 0, 0.3682]], "relaxed_in": "revPBE", "starting_structure": "a calculated one from the Materials Project", "before_relaxation": {"space_group": "I4/mmm", "cell": {"a": 4.531, "c": 10.696}, "sites": [["Ba", "2a", 0, 0, 0], ["Pd", "4d", 0, 0.5, 0.25], ["As", "4e", 0, 0, 0.3681]]}}, "notes_on_the_results": {"notes": ["Relaxed BaPd₂As₂: space group I4/mmm, 5 atoms in the primitive cell, 22.22 Å³ per atom, 7.47 g/cm³", "Neighbours: Ba has 8 Pd at 3.51 Å and 8 As at 3.52 Å [2 more As at 3.93 Å]. Pd has 4 As at 2.61 Å, 4 Pd at 3.23 Å and 4 Ba at 3.51 Å [PdAs₄ tetrahedron, angles 104 to 122°]. As has 4 Pd at 2.61 Å, 1 As at 2.81 Å and 4 Ba at 3.52 Å.", "Formation energy: −0.718 eV per atom, from bcc Ba (space group Im-3m), fcc Pd (space group Fm-3m, ferromagnetic in revPBE, unlike the real metal) and grey As (space group R-3m).", "Magnetism: no moments. No lower state came from starting with parallel spins.", "Band gap (revPBE): none, so it is a metal. The density of states at the Fermi level, averaged over about 0.1 eV, is 0.45 per eV per atom."]}, "run_times": {"this_calculation": ["The learned potential PET-MAD, first guess at the structure, which DFT may not use (5 atoms): 16 s on 4 vCPUs (Intel Xeon).", "revPBE single point, 5 runs (5 atoms): from 5 s (75 k-points, spin-polarised) to 13 s (864 k-points) on 4 vCPUs (Intel Xeon), summing to 44 s.", "revPBE relaxation (5 atoms, 400 k-points, 6 steps): 14 s on 4 vCPUs (Intel Xeon).", "revPBE single point with band energies (5 atoms, 400 k-points, bands at 199 k-points): 33 s on 4 vCPUs (Intel Xeon).", "Together these used 7.1 vCPU-minutes."]}}